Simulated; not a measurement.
{"material": "amorphous Hf₀.₇Si₀.₃O₂ on GaN", "family": "amorphous insulators on GaN and silicon carbide", "design": {"channel": "GaN", "host": "Hf", "guest": "Si", "share": 0.3, "nitrogen": 0}, "what": "one periodic stack of amorphous Hf₀.₇Si₀.₃O₂ and GaN(0001), with two interfaces", "formula": "Ga120Hf26H18N120O83Si11", "method": "Quenched from the melt with the learned potential PET-MAD, and partly relaxed in r²SCAN with the channel's inner planes held. The barriers use this stack's line-up, HSE06 edges for the channel, and dielectric-dependent PBE0 edges for the vibrating glass. The channel is two mirrored halves, whose backs are capped with hydrogen and face each other across a gap.", "check_against_measurements": {"summary": "Barriers for holes were compared with 18 photoemission values from three groups, mostly of simple oxides on GaN. A change of insulator within one group's values was 0.63 eV off, against 1.03 eV for predicting no change, but among the metal oxides alone it was hardly better than predicting no change. Barriers for electrons failed the same check (1.6 eV off, no better than no change), and oxynitrides, the interface's own dipole and the other properties are unchecked.", "properties": {"barrier for holes": {"bar": "missed, with an error in a change of 0.63 eV, where 0.5 was allowed and predicting no change gives 1.03", "least_change_taken_as_resolved": "0.65 eV"}}, "failed": {"barrier for electrons": "an error in a change of 1.63 eV, against a bar of 0.50 and 1.60 for predicting no change"}}, "caveats": ["The hybrid's gaps of these glasses can miss those of real films by about 2 eV either way. Silica's is 9.9 eV against a measured 8.9 (Afanas'ev and Stesmans, 2000), and MgO's barriers on GaN are 2.3 eV for holes and 0.1 for electrons, against a measured 1.2 and 2.8 (Supardan and colleagues, 2019)."], "caution": "Some of these results are doubtful; see the notes after them.", "against_photoemission": "This very pair wasn't compared. In the check's HfO₂ on GaN, the barrier for holes is 0.31 eV above the median of 2 series of measurements (whose values span 1.3 eV). This design may miss by another amount.", "quench_ps": 13.8, "barriers_ev": {"electrons": 2.496, "holes": 1.253}, "r2scan_gap_at_one_k_point_ev": 2.338, "largest_force_left_ev_angstrom": 0.04, "structure_from_learned_potential": {"lattice_angstrom": [[9.567, 5.524, 0.0], [-9.567, 5.524, 0.0], [0.0, 0.0, 46.908]], "sites_fractional": [["Ga", 0.9981, 0.5045, 0.5959], ["Ga", 0.1677, 0.8379, 0.5947], ["Ga", 0.0023, 0.0053, 0.5974], ["Ga", 0.1702, 0.3339, 0.5979], ["Ga", 0.3339, 0.6714, 0.5985], ["Ga", 0.3332, 0.1668, 0.5998], ["Ga", 0.4976, 0.4999, 0.5977], ["Ga", 0.6619, 0.8299, 0.5968], ["Ga", 0.5011, 0.0023, 0.5977], ["Ga", 0.6667, 0.3334, 0.5997], ["Ga", 0.8302, 0.6684, 0.5976], ["Ga", 0.8376, 0.1754, 0.6002], ["N", 0.1669, 0.6688, 0.5835], ["N", 0.3378, 0.0054, 0.584], ["N", 0.1705, 0.1677, 0.5835], ["N", 0.3345, 0.5053, 0.5848], ["N", 0.4996, 0.8367, 0.5841], ["N", 0.5, 0.3333, 0.5858], ["N", 0.6629, 0.6656, 0.5831], ["N", 0.8307, 0.0028, 0.5864], ["N", 0.6695, 0.1685, 0.5852], ["N", 0.8281, 0.5003, 0.5842], ["N", 0.9969, 0.8351, 0.584], ["N", 0.0033, 0.3371, 0.5848], ["Ga", 0.1672, 0.6666, 0.5422], ["Ga", 0.3347, 0.0018, 0.5425], ["Ga", 0.1679, 0.1668, 0.5425], ["Ga", 0.3337, 0.5009, 0.543], ["Ga", 0.4996, 0.8337, 0.5426], ["Ga", 0.5, 0.3329, 0.5435], ["Ga", 0.666, 0.6661, 0.5422], ["Ga", 0.833, 0.0008, 0.5434], ["Ga", 0.6676, 0.1672, 0.5432], ["Ga", 0.8318, 0.4997, 0.5427], ["Ga", 0.9989, 0.8334, 0.5424], ["Ga", 0.0006, 0.3333, 0.5429], ["N", 0.0, 0.5, 0.5291], ["N", 0.1667, 0.8333, 0.5291], ["N", 0.0, 0.0, 0.5291], ["N", 0.1667, 0.3333, 0.5291], ["N", 0.3333, 0.6667, 0.5291], ["N", 0.3333, 0.1667, 0.5291], ["N", 0.5, 0.5, 0.5291], ["N", 0.6667, 0.8333, 0.5291], ["N", 0.5, 0.0, 0.5291], ["N", 0.6667, 0.3333, 0.5291], ["N", 0.8333, 0.6667, 0.5291], ["N", 0.8333, 0.1667, 0.5291], ["Ga", 0.0, 0.5, 0.4874], ["Ga", 0.1667, 0.8333, 0.4874], ["Ga", 0.0, 0.0, 0.4874], ["Ga", 0.1667, 0.3333, 0.4874], ["Ga", 0.3333, 0.6667, 0.4874], ["Ga", 0.3333, 0.1667, 0.4874], ["Ga", 0.5, 0.5, 0.4874], ["Ga", 0.6667, 0.8333, 0.4874], ["Ga", 0.5, 0.0, 0.4874], ["Ga", 0.6667, 0.3333, 0.4874], ["Ga", 0.8333, 0.6667, 0.4874], ["Ga", 0.8333, 0.1667, 0.4874], ["N", 0.1667, 0.6667, 0.4738], ["N", 0.3333, 1.0, 0.4738], ["N", 0.1667, 0.1667, 0.4738], ["N", 0.3333, 0.5, 0.4738], ["N", 0.5, 0.8333, 0.4738], ["N", 0.5, 0.3333, 0.4738], ["N", 0.6667, 0.6667, 0.4738], ["N", 0.8333, 1.0, 0.4738], ["N", 0.6667, 0.1667, 0.4738], ["N", 0.8333, 0.5, 0.4738], ["N", 0.0, 0.8333, 0.4738], ["N", 1.0, 0.3333, 0.4738], ["Ga", 0.1667, 0.6667, 0.432], ["Ga", 0.3333, 1.0, 0.432], ["Ga", 0.1667, 0.1667, 0.432], ["Ga", 0.3333, 0.5, 0.432], ["Ga", 0.5, 0.8333, 0.432], ["Ga", 0.5, 0.3333, 0.432], ["Ga", 0.6667, 0.6667, 0.432], ["Ga", 0.8333, 1.0, 0.432], ["Ga", 0.6667, 0.1667, 0.432], ["Ga", 0.8333, 0.5, 0.432], ["Ga", 0.0, 0.8333, 0.432], ["Ga", 1.0, 0.3333, 0.432], ["N", 0.0, 0.5, 0.4184], ["N", 0.1667, 0.8333, 0.4184], ["N", 0.0, 0.0, 0.4184], ["N", 0.1667, 0.3333, 0.4184], ["N", 0.3333, 0.6667, 0.4184], ["N", 0.3333, 0.1667, 0.4184], ["N", 0.5, 0.5, 0.4184], ["N", 0.6667, 0.8333, 0.4184], ["N", 0.5, 0.0, 0.4184], ["N", 0.6667, 0.3333, 0.4184], ["N", 0.8333, 0.6667, 0.4184], ["N", 0.8333, 0.1667, 0.4184], ["Ga", 0.0, 0.5, 0.3767], ["Ga", 0.1667, 0.8333, 0.3767], ["Ga", 0.0, 0.0, 0.3767], ["Ga", 0.1667, 0.3333, 0.3767], ["Ga", 0.3333, 0.6667, 0.3767], ["Ga", 0.3333, 0.1667, 0.3767], ["Ga", 0.5, 0.5, 0.3767], ["Ga", 0.6667, 0.8333, 0.3767], ["Ga", 0.5, 0.0, 0.3767], ["Ga", 0.6667, 0.3333, 0.3767], ["Ga", 0.8333, 0.6667, 0.3767], ["Ga", 0.8333, 0.1667, 0.3767], ["N", 0.1667, 0.6667, 0.363], ["N", 0.3333, 1.0, 0.363], ["N", 0.1667, 0.1667, 0.363], ["N", 0.3333, 0.5, 0.363], ["N", 0.5, 0.8333, 0.363], ["N", 0.5, 0.3333, 0.363], ["N", 0.6667, 0.6667, 0.363], ["N", 0.8333, 1.0, 0.363], ["N", 0.6667, 0.1667, 0.363], ["N", 0.8333, 0.5, 0.363], ["N", 0.0, 0.8333, 0.363], ["N", 1.0, 0.3333, 0.363], ["H", 0.3333, 1.0, 0.3413], ["H", 0.1667, 0.1667, 0.3413], ["H", 0.3333, 0.5, 0.3413], ["H", 0.5, 0.8333, 0.3413], ["H", 0.6667, 0.6667, 0.3413], ["H", 0.6667, 0.1667, 0.3413], ["H", 0.8333, 0.5, 0.3413], ["H", 0.0, 0.8333, 0.3413], ["H", 1.0, 0.3333, 0.3413], ["Ga", 0.0021, 0.5028, 0.998], ["Ga", 0.1711, 0.836, 0.9986], ["Ga", 0.9988, 0.9996, 0.0004], ["Ga", 0.1646, 0.3329, 0.0004], ["Ga", 0.3339, 0.6653, 0.0017], ["Ga", 0.324, 0.1653, 0.0005], ["Ga", 0.4987, 0.4984, 0.9996], ["Ga", 0.6674, 0.8327, 0.9994], ["Ga", 0.5058, 0.0043, 0.0034], ["Ga", 0.6617, 0.3315, 0.0022], ["Ga", 0.8314, 0.6656, 0.0017], ["Ga", 0.8331, 0.1646, 0.9962], ["N", 0.1652, 0.667, 0.013], ["N", 0.3335, 0.0021, 0.0136], ["N", 0.161, 0.1653, 0.0149], ["N", 0.3314, 0.499, 0.0137], ["N", 0.5015, 0.8318, 0.0145], ["N", 0.494, 0.3288, 0.0146], ["N", 0.6646, 0.6652, 0.0141], ["N", 0.8327, 0.0007, 0.0132], ["N", 0.6723, 0.17, 0.0139], ["N", 0.8347, 0.4989, 0.0132], ["N", 0.0036, 0.8335, 0.0129], ["N", 0.9958, 0.3349, 0.0121], ["Ga", 0.1658, 0.6665, 0.055], ["Ga", 0.3328, 0.0004, 0.0553], ["Ga", 0.166, 0.1665, 0.0558], ["Ga", 0.3333, 0.4995, 0.0553], ["Ga", 0.5008, 0.8326, 0.0558], ["Ga", 0.4988, 0.3327, 0.0556], ["Ga", 0.6659, 0.6664, 0.0554], ["Ga", 0.8332, 0.0006, 0.0547], ["Ga", 0.6688, 0.1675, 0.0555], ["Ga", 0.8344, 0.4999, 0.0552], ["Ga", 0.0012, 0.834, 0.055], ["Ga", 0.9986, 0.3332, 0.0543], ["N", 0.0, 0.5, 0.069], ["N", 0.1667, 0.8333, 0.069], ["N", 0.0, 0.0, 0.069], ["N", 0.1667, 0.3333, 0.069], ["N", 0.3333, 0.6667, 0.069], ["N", 0.3333, 0.1667, 0.069], ["N", 0.5, 0.5, 0.069], ["N", 0.6667, 0.8333, 0.069], ["N", 0.5, 0.0, 0.069], ["N", 0.6667, 0.3333, 0.069], ["N", 0.8333, 0.6667, 0.069], ["N", 0.8333, 0.1667, 0.069], ["Ga", 0.0, 0.5, 0.1107], ["Ga", 0.1667, 0.8333, 0.1107], ["Ga", 0.0, 0.0, 0.1107], ["Ga", 0.1667, 0.3333, 0.1107], ["Ga", 0.3333, 0.6667, 0.1107], ["Ga", 0.3333, 0.1667, 0.1107], ["Ga", 0.5, 0.5, 0.1107], ["Ga", 0.6667, 0.8333, 0.1107], ["Ga", 0.5, 0.0, 0.1107], ["Ga", 0.6667, 0.3333, 0.1107], ["Ga", 0.8333, 0.6667, 0.1107], ["Ga", 0.8333, 0.1667, 0.1107], ["N", 0.1667, 0.6667, 0.1244], ["N", 0.3333, 1.0, 0.1244], ["N", 0.1667, 0.1667, 0.1244], ["N", 0.3333, 0.5, 0.1244], ["N", 0.5, 0.8333, 0.1244], ["N", 0.5, 0.3333, 0.1244], ["N", 0.6667, 0.6667, 0.1244], ["N", 0.8333, 1.0, 0.1244], ["N", 0.6667, 0.1667, 0.1244], ["N", 0.8333, 0.5, 0.1244], ["N", 0.0, 0.8333, 0.1244], ["N", 1.0, 0.3333, 0.1244], ["Ga", 0.1667, 0.6667, 0.1661], ["Ga", 0.3333, 1.0, 0.1661], ["Ga", 0.1667, 0.1667, 0.1661], ["Ga", 0.3333, 0.5, 0.1661], ["Ga", 0.5, 0.8333, 0.1661], ["Ga", 0.5, 0.3333, 0.1661], ["Ga", 0.6667, 0.6667, 0.1661], ["Ga", 0.8333, 1.0, 0.1661], ["Ga", 0.6667, 0.1667, 0.1661], ["Ga", 0.8333, 0.5, 0.1661], ["Ga", 0.0, 0.8333, 0.1661], ["Ga", 1.0, 0.3333, 0.1661], ["N", 0.0, 0.5, 0.1797], ["N", 0.1667, 0.8333, 0.1797], ["N", 0.0, 0.0, 0.1797], ["N", 0.1667, 0.3333, 0.1797], ["N", 0.3333, 0.6667, 0.1797], ["N", 0.3333, 0.1667, 0.1797], ["N", 0.5, 0.5, 0.1797], ["N", 0.6667, 0.8333, 0.1797], ["N", 0.5, 0.0, 0.1797], ["N", 0.6667, 0.3333, 0.1797], ["N", 0.8333, 0.6667, 0.1797], ["N", 0.8333, 0.1667, 0.1797], ["Ga", 0.0, 0.5, 0.2215], ["Ga", 0.1667, 0.8333, 0.2215], ["Ga", 0.0, 0.0, 0.2215], ["Ga", 0.1667, 0.3333, 0.2215], ["Ga", 0.3333, 0.6667, 0.2215], ["Ga", 0.3333, 0.1667, 0.2215], ["Ga", 0.5, 0.5, 0.2215], ["Ga", 0.6667, 0.8333, 0.2215], ["Ga", 0.5, 0.0, 0.2215], ["Ga", 0.6667, 0.3333, 0.2215], ["Ga", 0.8333, 0.6667, 0.2215], ["Ga", 0.8333, 0.1667, 0.2215], ["N", 0.1667, 0.6667, 0.2351], ["N", 0.3333, 1.0, 0.2351], ["N", 0.1667, 0.1667, 0.2351], ["N", 0.3333, 0.5, 0.2351], ["N", 0.5, 0.8333, 0.2351], ["N", 0.5, 0.3333, 0.2351], ["N", 0.6667, 0.6667, 0.2351], ["N", 0.8333, 1.0, 0.2351], ["N", 0.6667, 0.1667, 0.2351], ["N", 0.8333, 0.5, 0.2351], ["N", 0.0, 0.8333, 0.2351], ["N", 1.0, 0.3333, 0.2351], ["H", 0.3333, 1.0, 0.2569], ["H", 0.1667, 0.1667, 0.2569], ["H", 0.3333, 0.5, 0.2569], ["H", 0.5, 0.8333, 0.2569], ["H", 0.6667, 0.6667, 0.2569], ["H", 0.6667, 0.1667, 0.2569], ["H", 0.8333, 0.5, 0.2569], ["H", 0.0, 0.8333, 0.2569], ["H", 1.0, 0.3333, 0.2569], ["O", 0.5047, 0.325, 0.6845], ["O", 0.276, 0.4446, 0.687], ["O", 0.8358, 0.6633, 0.9624], ["O", 0.3106, 0.9973, 0.6837], ["O", 0.0429, 0.8778, 0.7262], ["O", 0.975, 0.8951, 0.8094], ["O", 0.4469, 0.6094, 0.7448], ["O", 0.6895, 0.8261, 0.9606], ["O", 0.68, 0.7292, 0.907], ["Si", 0.3914, 0.8608, 0.8417], ["Hf", 0.7272, 0.0224, 0.8469], ["O", 0.3456, 0.1601, 0.6403], ["O", 0.3124, 0.5718, 0.9104], ["O", 0.5123, 0.988, 0.9645], ["O", 0.3148, 0.3255, 0.9154], ["Hf", 0.12, 0.1721, 0.9364], ["O", 0.8563, 0.1449, 0.8131], ["Hf", 0.6009, 0.5718, 0.7576], ["Hf", 0.2845, 0.3823, 0.7807], ["O", 0.0589, 0.4995, 0.6818], ["O", 0.5111, 0.003, 0.6386], ["O", 0.176, 0.5047, 0.7296], ["Hf", 0.0888, 0.6124, 0.8021], ["Si", 0.3614, 0.9059, 0.7132], ["Hf", 0.4655, 0.3066, 0.9401], ["O", 0.132, 0.7672, 0.9041], ["O", 0.2377, 0.2367, 0.8105], ["O", 0.0578, 0.2736, 0.7827], ["O", 0.5468, 0.9726, 0.8297], ["Hf", 0.8053, 0.1538, 0.9163], ["O", 0.4242, 0.7585, 0.8623], ["Hf", 0.1676, 0.627, 0.9252], ["O", 0.3474, 0.7879, 0.7385], ["O", 0.7856, 0.7282, 0.7376], ["Hf", 0.8151, 0.7352, 0.8293], ["O", 0.675, 0.3072, 0.639], ["O", 0.9216, 0.4185, 0.7869], ["O", 0.6484, 0.342, 0.9628], ["Hf", 0.5154, 0.8594, 0.6641], ["O", 0.4451, 0.1359, 0.9176], ["O", 0.9208, 0.9838, 0.9081], ["O", 0.6096, 0.7703, 0.6354], ["Hf", 0.8555, 0.3724, 0.6627], ["O", 0.9834, 0.5294, 0.6346], ["O", 0.9643, 0.6384, 0.8333], ["Si", 0.3342, 0.4491, 0.894], ["O", 0.8314, 0.2026, 0.8696], ["O", 0.3803, 0.8361, 0.9184], ["O", 0.7574, 0.6766, 0.7892], ["Hf", 0.5121, 0.7649, 0.8975], ["O", 0.0457, 0.5225, 0.8891], ["Hf", 0.8326, 0.8184, 0.9392], ["O", 0.8201, 0.1431, 0.9575], ["O", 0.7403, 0.5895, 0.8629], ["Si", 0.1305, 0.4219, 0.6996], ["O", 0.8505, 0.6446, 0.9101], ["Si", 0.3098, 0.6304, 0.7472], ["Si", 0.649, 0.6541, 0.6491], ["Hf", 0.044, 0.1046, 0.8075], ["O", 0.2077, 0.3253, 0.6349], ["O", 0.0088, 0.5326, 0.955], ["O", 0.4952, 0.5473, 0.8828], ["O", 0.3181, 0.7746, 0.6871], ["Si", 0.6549, 0.3963, 0.7025], ["O", 0.9388, 0.9292, 0.6822], ["Hf", 0.0341, 0.3488, 0.8708], ["O", 0.0466, 0.764, 0.6786], ["O", 0.2289, 0.3877, 0.8681], ["O", 0.2251, 0.8484, 0.9588], ["O", 0.263, 0.7627, 0.8216], ["Hf", 0.8679, 0.7398, 0.6989], ["O", 0.9979, 0.9887, 0.9603], ["Hf", 0.9546, 0.8195, 0.7663], ["O", 0.5197, 0.9952, 0.6972], ["O", 0.7936, 0.6763, 0.6356], ["O", 0.1935, 0.1519, 0.6888], ["O", 0.0194, 0.2521, 0.9101], ["O", 0.0462, 0.4064, 0.8293], ["O", 0.3318, 0.7045, 0.6372], ["O", 0.3333, 0.6947, 0.962], ["Hf", 0.9217, 0.0937, 0.6679], ["O", 0.288, 0.1656, 0.9611], ["Hf", 0.1327, 0.9687, 0.6634], ["O", 0.4841, 0.4682, 0.9621], ["Hf", 0.1559, 0.6866, 0.6586], ["O", 0.7974, 0.3258, 0.9163], ["O", 0.4838, 0.476, 0.7902], ["Hf", 0.2051, 0.0852, 0.7318], ["O", 0.9989, 0.2603, 0.6952], ["Si", 0.6605, 0.5816, 0.8929], ["O", 0.7313, 0.8466, 0.8418], ["O", 0.0512, 0.7172, 0.7742], ["Hf", 0.3313, 0.3313, 0.6645], ["Hf", 0.2962, 0.9777, 0.8994], ["O", 0.6207, 0.4449, 0.9126], ["O", 0.0238, 0.0368, 0.636], ["Hf", 0.9698, 0.6599, 0.8754], ["Si", 0.014, 0.997, 0.8795], ["O", 0.6903, 0.2697, 0.6934], ["O", 0.3472, 0.9537, 0.8618], ["O", 0.1364, 0.3103, 0.9625], ["O", 0.5113, 0.5022, 0.6389], ["O", 0.0044, 0.0922, 0.8541], ["O", 0.6243, 0.4344, 0.7335], ["O", 0.7222, 0.9812, 0.6712], ["O", 0.2889, 0.2798, 0.7473], ["O", 0.1719, 0.8508, 0.6335], ["O", 0.0691, 0.0373, 0.7665], ["O", 0.6656, 0.6768, 0.6828], ["Hf", 0.5027, 0.143, 0.6681], ["Si", 0.376, 0.8568, 0.9533], ["O", 0.3343, 0.0098, 0.735], ["O", 0.166, 0.0577, 0.8959], ["O", 0.7997, 0.5226, 0.6886], ["O", 0.8773, 0.2223, 0.64], ["Si", 0.9554, 0.3096, 0.8015], ["Hf", 0.805, 0.4789, 0.938], ["O", 0.2479, 0.5735, 0.7797], ["O", 0.9752, 0.8445, 0.8665], ["O", 0.6562, 0.9686, 0.8931]]}, "structure_after_r2scan": {"lattice_angstrom": [[9.567, 5.524, 0.0], [-9.567, 5.524, 0.0], [0.0, 0.0, 46.908]], "sites_fractional": [["Ga", 0.9977, 0.5033, 0.5964], ["Ga", 0.1682, 0.8392, 0.5953], ["Ga", 0.0006, 0.0053, 0.5968], ["Ga", 0.1684, 0.3341, 0.5976], ["Ga", 0.3335, 0.672, 0.5994], ["Ga", 0.333, 0.1686, 0.5994], ["Ga", 0.4963, 0.4995, 0.5978], ["Ga", 0.6611, 0.83, 0.5968], ["Ga", 0.5003, 0.0033, 0.5982], ["Ga", 0.6669, 0.3339, 0.6006], ["Ga", 0.8284, 0.668, 0.5979], ["Ga", 0.8366, 0.1745, 0.6], ["N", 0.1666, 0.6695, 0.5841], ["N", 0.3376, 0.0064, 0.584], ["N", 0.1695, 0.1681, 0.5833], ["N", 0.3337, 0.506, 0.5848], ["N", 0.4985, 0.8374, 0.5844], ["N", 0.5009, 0.3345, 0.5857], ["N", 0.662, 0.6657, 0.5832], ["N", 0.8293, 0.0024, 0.5859], ["N", 0.6685, 0.1688, 0.5854], ["N", 0.8286, 0.501, 0.5846], ["N", 0.9964, 0.8347, 0.5843], ["N", 0.0019, 0.3368, 0.5845], ["Ga", 0.1671, 0.6667, 0.5426], ["Ga", 0.3348, 0.002, 0.5426], ["Ga", 0.168, 0.1671, 0.5425], ["Ga", 0.3336, 0.5012, 0.5431], ["Ga", 0.4993, 0.8338, 0.5429], ["Ga", 0.5004, 0.3332, 0.5436], ["Ga", 0.6659, 0.6661, 0.5423], ["Ga", 0.8325, 0.0008, 0.5433], ["Ga", 0.6672, 0.1672, 0.5435], ["Ga", 0.8318, 0.4997, 0.543], ["Ga", 0.9988, 0.8331, 0.5427], ["Ga", 0.0004, 0.3334, 0.5429], ["N", 0.0, 0.5, 0.5291], ["N", 0.1667, 0.8333, 0.5291], ["N", 0.0, 0.0, 0.5291], ["N", 0.1667, 0.3333, 0.5291], ["N", 0.3333, 0.6667, 0.5291], ["N", 0.3333, 0.1667, 0.5291], ["N", 0.5, 0.5, 0.5291], ["N", 0.6667, 0.8333, 0.5291], ["N", 0.5, 0.0, 0.5291], ["N", 0.6667, 0.3333, 0.5291], ["N", 0.8333, 0.6667, 0.5291], ["N", 0.8333, 0.1667, 0.5291], ["Ga", 0.0, 0.5, 0.4874], ["Ga", 0.1667, 0.8333, 0.4874], ["Ga", 0.0, 0.0, 0.4874], ["Ga", 0.1667, 0.3333, 0.4874], ["Ga", 0.3333, 0.6667, 0.4874], ["Ga", 0.3333, 0.1667, 0.4874], ["Ga", 0.5, 0.5, 0.4874], ["Ga", 0.6667, 0.8333, 0.4874], ["Ga", 0.5, 0.0, 0.4874], ["Ga", 0.6667, 0.3333, 0.4874], ["Ga", 0.8333, 0.6667, 0.4874], ["Ga", 0.8333, 0.1667, 0.4874], ["N", 0.1667, 0.6667, 0.4738], ["N", 0.3333, 1.0, 0.4738], ["N", 0.1667, 0.1667, 0.4738], ["N", 0.3333, 0.5, 0.4738], ["N", 0.5, 0.8333, 0.4738], ["N", 0.5, 0.3333, 0.4738], ["N", 0.6667, 0.6667, 0.4738], ["N", 0.8333, 1.0, 0.4738], ["N", 0.6667, 0.1667, 0.4738], ["N", 0.8333, 0.5, 0.4738], ["N", 0.0, 0.8333, 0.4738], ["N", 1.0, 0.3333, 0.4738], ["Ga", 0.1667, 0.6667, 0.432], ["Ga", 0.3333, 1.0, 0.432], ["Ga", 0.1667, 0.1667, 0.432], ["Ga", 0.3333, 0.5, 0.432], ["Ga", 0.5, 0.8333, 0.432], ["Ga", 0.5, 0.3333, 0.432], ["Ga", 0.6667, 0.6667, 0.432], ["Ga", 0.8333, 1.0, 0.432], ["Ga", 0.6667, 0.1667, 0.432], ["Ga", 0.8333, 0.5, 0.432], ["Ga", 0.0, 0.8333, 0.432], ["Ga", 1.0, 0.3333, 0.432], ["N", 0.0, 0.5, 0.4184], ["N", 0.1667, 0.8333, 0.4184], ["N", 0.0, 0.0, 0.4184], ["N", 0.1667, 0.3333, 0.4184], ["N", 0.3333, 0.6667, 0.4184], ["N", 0.3333, 0.1667, 0.4184], ["N", 0.5, 0.5, 0.4184], ["N", 0.6667, 0.8333, 0.4184], ["N", 0.5, 0.0, 0.4184], ["N", 0.6667, 0.3333, 0.4184], ["N", 0.8333, 0.6667, 0.4184], ["N", 0.8333, 0.1667, 0.4184], ["Ga", 0.0, 0.5, 0.3767], ["Ga", 0.1667, 0.8333, 0.3767], ["Ga", 0.0, 0.0, 0.3767], ["Ga", 0.1667, 0.3333, 0.3767], ["Ga", 0.3333, 0.6667, 0.3767], ["Ga", 0.3333, 0.1667, 0.3767], ["Ga", 0.5, 0.5, 0.3767], ["Ga", 0.6667, 0.8333, 0.3767], ["Ga", 0.5, 0.0, 0.3767], ["Ga", 0.6667, 0.3333, 0.3767], ["Ga", 0.8333, 0.6667, 0.3767], ["Ga", 0.8333, 0.1667, 0.3767], ["N", 0.1667, 0.6667, 0.363], ["N", 0.3333, 1.0, 0.363], ["N", 0.1667, 0.1667, 0.363], ["N", 0.3333, 0.5, 0.363], ["N", 0.5, 0.8333, 0.363], ["N", 0.5, 0.3333, 0.363], ["N", 0.6667, 0.6667, 0.363], ["N", 0.8333, 1.0, 0.363], ["N", 0.6667, 0.1667, 0.363], ["N", 0.8333, 0.5, 0.363], ["N", 0.0, 0.8333, 0.363], ["N", 1.0, 0.3333, 0.363], ["H", 0.3333, 1.0, 0.3413], ["H", 0.1667, 0.1667, 0.3413], ["H", 0.3333, 0.5, 0.3413], ["H", 0.5, 0.8333, 0.3413], ["H", 0.6667, 0.6667, 0.3413], ["H", 0.6667, 0.1667, 0.3413], ["H", 0.8333, 0.5, 0.3413], ["H", 0.0, 0.8333, 0.3413], ["H", 1.0, 0.3333, 0.3413], ["Ga", 0.0041, 0.5013, 0.998], ["Ga", 0.1734, 0.8344, 0.9985], ["Ga", 0.0002, 0.9974, 0.0002], ["Ga", 0.1654, 0.33, 0.0001], ["Ga", 0.3355, 0.6633, 0.0018], ["Ga", 0.3261, 0.1634, 0.0005], ["Ga", 0.5002, 0.4959, 0.9991], ["Ga", 0.6692, 0.8307, 0.9989], ["Ga", 0.5071, 0.0021, 0.0034], ["Ga", 0.6636, 0.3297, 0.0023], ["Ga", 0.8329, 0.6634, 0.0017], ["Ga", 0.8345, 0.1622, 0.9961], ["N", 0.1671, 0.6656, 0.0131], ["N", 0.3352, 0.0003, 0.0137], ["N", 0.1626, 0.1631, 0.0148], ["N", 0.3328, 0.4966, 0.0135], ["N", 0.5034, 0.8299, 0.0145], ["N", 0.496, 0.3272, 0.0146], ["N", 0.6659, 0.6632, 0.014], ["N", 0.8342, 0.9986, 0.0131], ["N", 0.6737, 0.1679, 0.0139], ["N", 0.8363, 0.497, 0.0132], ["N", 0.0054, 0.8317, 0.0129], ["N", 0.9975, 0.333, 0.012], ["Ga", 0.1659, 0.6664, 0.055], ["Ga", 0.3329, 0.0003, 0.0553], ["Ga", 0.166, 0.1662, 0.0557], ["Ga", 0.3334, 0.4991, 0.0552], ["Ga", 0.5012, 0.8324, 0.0557], ["Ga", 0.4989, 0.3326, 0.0556], ["Ga", 0.6659, 0.6663, 0.0552], ["Ga", 0.8333, 0.0003, 0.0546], ["Ga", 0.669, 0.1673, 0.0554], ["Ga", 0.8345, 0.4997, 0.0552], ["Ga", 0.0015, 0.8338, 0.055], ["Ga", 0.9988, 0.333, 0.0542], ["N", 0.0, 0.5, 0.069], ["N", 0.1667, 0.8333, 0.069], ["N", 0.0, 0.0, 0.069], ["N", 0.1667, 0.3333, 0.069], ["N", 0.3333, 0.6667, 0.069], ["N", 0.3333, 0.1667, 0.069], ["N", 0.5, 0.5, 0.069], ["N", 0.6667, 0.8333, 0.069], ["N", 0.5, 0.0, 0.069], ["N", 0.6667, 0.3333, 0.069], ["N", 0.8333, 0.6667, 0.069], ["N", 0.8333, 0.1667, 0.069], ["Ga", 0.0, 0.5, 0.1107], ["Ga", 0.1667, 0.8333, 0.1107], ["Ga", 0.0, 0.0, 0.1107], ["Ga", 0.1667, 0.3333, 0.1107], ["Ga", 0.3333, 0.6667, 0.1107], ["Ga", 0.3333, 0.1667, 0.1107], ["Ga", 0.5, 0.5, 0.1107], ["Ga", 0.6667, 0.8333, 0.1107], ["Ga", 0.5, 0.0, 0.1107], ["Ga", 0.6667, 0.3333, 0.1107], ["Ga", 0.8333, 0.6667, 0.1107], ["Ga", 0.8333, 0.1667, 0.1107], ["N", 0.1667, 0.6667, 0.1244], ["N", 0.3333, 1.0, 0.1244], ["N", 0.1667, 0.1667, 0.1244], ["N", 0.3333, 0.5, 0.1244], ["N", 0.5, 0.8333, 0.1244], ["N", 0.5, 0.3333, 0.1244], ["N", 0.6667, 0.6667, 0.1244], ["N", 0.8333, 1.0, 0.1244], ["N", 0.6667, 0.1667, 0.1244], ["N", 0.8333, 0.5, 0.1244], ["N", 0.0, 0.8333, 0.1244], ["N", 1.0, 0.3333, 0.1244], ["Ga", 0.1667, 0.6667, 0.1661], ["Ga", 0.3333, 1.0, 0.1661], ["Ga", 0.1667, 0.1667, 0.1661], ["Ga", 0.3333, 0.5, 0.1661], ["Ga", 0.5, 0.8333, 0.1661], ["Ga", 0.5, 0.3333, 0.1661], ["Ga", 0.6667, 0.6667, 0.1661], ["Ga", 0.8333, 1.0, 0.1661], ["Ga", 0.6667, 0.1667, 0.1661], ["Ga", 0.8333, 0.5, 0.1661], ["Ga", 0.0, 0.8333, 0.1661], ["Ga", 1.0, 0.3333, 0.1661], ["N", 0.0, 0.5, 0.1797], ["N", 0.1667, 0.8333, 0.1797], ["N", 0.0, 0.0, 0.1797], ["N", 0.1667, 0.3333, 0.1797], ["N", 0.3333, 0.6667, 0.1797], ["N", 0.3333, 0.1667, 0.1797], ["N", 0.5, 0.5, 0.1797], ["N", 0.6667, 0.8333, 0.1797], ["N", 0.5, 0.0, 0.1797], ["N", 0.6667, 0.3333, 0.1797], ["N", 0.8333, 0.6667, 0.1797], ["N", 0.8333, 0.1667, 0.1797], ["Ga", 0.0, 0.5, 0.2215], ["Ga", 0.1667, 0.8333, 0.2215], ["Ga", 0.0, 0.0, 0.2215], ["Ga", 0.1667, 0.3333, 0.2215], ["Ga", 0.3333, 0.6667, 0.2215], ["Ga", 0.3333, 0.1667, 0.2215], ["Ga", 0.5, 0.5, 0.2215], ["Ga", 0.6667, 0.8333, 0.2215], ["Ga", 0.5, 0.0, 0.2215], ["Ga", 0.6667, 0.3333, 0.2215], ["Ga", 0.8333, 0.6667, 0.2215], ["Ga", 0.8333, 0.1667, 0.2215], ["N", 0.1667, 0.6667, 0.2351], ["N", 0.3333, 1.0, 0.2351], ["N", 0.1667, 0.1667, 0.2351], ["N", 0.3333, 0.5, 0.2351], ["N", 0.5, 0.8333, 0.2351], ["N", 0.5, 0.3333, 0.2351], ["N", 0.6667, 0.6667, 0.2351], ["N", 0.8333, 1.0, 0.2351], ["N", 0.6667, 0.1667, 0.2351], ["N", 0.8333, 0.5, 0.2351], ["N", 0.0, 0.8333, 0.2351], ["N", 1.0, 0.3333, 0.2351], ["H", 0.3333, 1.0, 0.2569], ["H", 0.1667, 0.1667, 0.2569], ["H", 0.3333, 0.5, 0.2569], ["H", 0.5, 0.8333, 0.2569], ["H", 0.6667, 0.6667, 0.2569], ["H", 0.6667, 0.1667, 0.2569], ["H", 0.8333, 0.5, 0.2569], ["H", 0.0, 0.8333, 0.2569], ["H", 1.0, 0.3333, 0.2569], ["O", 0.4993, 0.3292, 0.6846], ["O", 0.2617, 0.4478, 0.6861], ["O", 0.8391, 0.6571, 0.9626], ["O", 0.3013, 0.0336, 0.6865], ["O", 0.0383, 0.8623, 0.7245], ["O", 0.9827, 0.8785, 0.8085], ["O", 0.4361, 0.563, 0.7467], ["O", 0.6941, 0.8215, 0.9603], ["O", 0.6856, 0.7203, 0.907], ["Si", 0.4002, 0.8505, 0.8413], ["Hf", 0.7379, 0.0117, 0.8463], ["O", 0.3434, 0.167, 0.6395], ["O", 0.318, 0.5633, 0.9108], ["O", 0.5151, 0.9831, 0.9647], ["O", 0.3199, 0.3178, 0.9153], ["Hf", 0.1257, 0.1652, 0.9361], ["O", 0.8651, 0.1327, 0.8124], ["Hf", 0.6093, 0.5531, 0.7591], ["Hf", 0.2974, 0.357, 0.7797], ["O", 0.0507, 0.5134, 0.6854], ["O", 0.5042, 0.0032, 0.6395], ["O", 0.1702, 0.4922, 0.7316], ["Hf", 0.0952, 0.6001, 0.8021], ["Si", 0.3703, 0.8787, 0.718], ["Hf", 0.4706, 0.2994, 0.9398], ["O", 0.1401, 0.7609, 0.9037], ["O", 0.2474, 0.2095, 0.8092], ["O", 0.0733, 0.2621, 0.7834], ["O", 0.5566, 0.9593, 0.8294], ["Hf", 0.8085, 0.1455, 0.9161], ["O", 0.4295, 0.7481, 0.8627], ["Hf", 0.1734, 0.6205, 0.9254], ["O", 0.3768, 0.7656, 0.7399], ["O", 0.7842, 0.7139, 0.7376], ["Hf", 0.8242, 0.7227, 0.8291], ["O", 0.6758, 0.3077, 0.6395], ["O", 0.9342, 0.4057, 0.7859], ["O", 0.653, 0.3349, 0.9628], ["Hf", 0.5153, 0.8618, 0.6644], ["O", 0.4498, 0.1275, 0.9179], ["O", 0.9274, 0.9723, 0.9074], ["O", 0.6086, 0.7729, 0.6353], ["Hf", 0.8558, 0.3642, 0.6643], ["O", 0.9872, 0.5205, 0.6355], ["O", 0.9712, 0.6254, 0.8334], ["Si", 0.3398, 0.4418, 0.8939], ["O", 0.8386, 0.1912, 0.8695], ["O", 0.3859, 0.8299, 0.9185], ["O", 0.7659, 0.659, 0.7893], ["Hf", 0.518, 0.7572, 0.8979], ["O", 0.052, 0.5138, 0.8898], ["Hf", 0.837, 0.8109, 0.9391], ["O", 0.8233, 0.138, 0.9574], ["O", 0.7472, 0.58, 0.8631], ["Si", 0.1196, 0.427, 0.7002], ["O", 0.8579, 0.6372, 0.9102], ["Si", 0.3121, 0.6028, 0.7494], ["Si", 0.6421, 0.6523, 0.6491], ["Hf", 0.0527, 0.0872, 0.8067], ["O", 0.1981, 0.3256, 0.635], ["O", 0.0133, 0.5276, 0.9552], ["O", 0.5006, 0.5379, 0.8826], ["O", 0.3034, 0.7738, 0.6892], ["Si", 0.6498, 0.3903, 0.7021], ["O", 0.9267, 0.9224, 0.6818], ["Hf", 0.0395, 0.3409, 0.871], ["O", 0.0361, 0.7626, 0.676], ["O", 0.2336, 0.3793, 0.8682], ["O", 0.2289, 0.8436, 0.9589], ["O", 0.2715, 0.7524, 0.8212], ["Hf", 0.8602, 0.7326, 0.6979], ["O", 0.0008, 0.9831, 0.9602], ["Hf", 0.959, 0.8034, 0.7654], ["O", 0.5107, 0.985, 0.6984], ["O", 0.787, 0.6728, 0.6359], ["O", 0.1605, 0.1534, 0.6862], ["O", 0.0224, 0.2414, 0.9102], ["O", 0.0504, 0.3935, 0.8295], ["O", 0.3308, 0.7067, 0.6382], ["O", 0.3368, 0.6898, 0.9621], ["Hf", 0.923, 0.0943, 0.6682], ["O", 0.2929, 0.1599, 0.9612], ["Hf", 0.1234, 0.9685, 0.6627], ["O", 0.49, 0.463, 0.9618], ["Hf", 0.151, 0.6867, 0.659], ["O", 0.8037, 0.3193, 0.9161], ["O", 0.4937, 0.4491, 0.7911], ["Hf", 0.2085, 0.0621, 0.7294], ["O", 0.9781, 0.2723, 0.693], ["Si", 0.6656, 0.5731, 0.8927], ["O", 0.7411, 0.8353, 0.8414], ["O", 0.0589, 0.7035, 0.7734], ["Hf", 0.3179, 0.3299, 0.6651], ["Hf", 0.3046, 0.9708, 0.8985], ["O", 0.6262, 0.4375, 0.9126], ["O", 0.0157, 0.0335, 0.6353], ["Hf", 0.9761, 0.65, 0.8756], ["Si", 0.0215, 0.9862, 0.879], ["O", 0.6788, 0.2606, 0.6932], ["O", 0.3575, 0.9455, 0.8612], ["O", 0.1401, 0.3027, 0.9623], ["O", 0.5039, 0.5027, 0.6386], ["O", 0.0107, 0.079, 0.8533], ["O", 0.628, 0.4172, 0.7345], ["O", 0.72, 0.9836, 0.671], ["O", 0.2991, 0.253, 0.746], ["O", 0.1793, 0.8586, 0.634], ["O", 0.0745, 0.0202, 0.7652], ["O", 0.6558, 0.6726, 0.6828], ["Hf", 0.4915, 0.1434, 0.6685], ["Si", 0.3794, 0.852, 0.9533], ["O", 0.3204, 0.9675, 0.737], ["O", 0.1736, 0.0496, 0.8953], ["O", 0.7929, 0.5165, 0.6881], ["O", 0.8736, 0.2163, 0.6393], ["Si", 0.9668, 0.2972, 0.8012], ["Hf", 0.8099, 0.4715, 0.938], ["O", 0.2536, 0.5557, 0.7818], ["O", 0.9846, 0.8342, 0.866], ["O", 0.6615, 0.9588, 0.8931]]}, "definitions": "The barrier for holes is the channel's valence edge less the insulator's, and that for electrons is the insulator's conduction edge less the channel's. By our own rule, the glass's valence edge passes over one filled level for every 20 anions, which in oxides usually puts it 0.2 to 0.7 eV under the highest, and with nitrogen can put it further. Its conduction edge passes over up to as many empty levels that are spread over fewer than ten atoms.", "notes_on_the_results": {"known_limit": "Against 12 measured cases on GaN and SiC, ten of this method's conduction edges were within about 0.8 eV, as often high as low. MgO's was about 3 eV too low, and that of an oxide of Al and Ti 1.5 eV too high. So a change in the barrier for electrons between insulators was no better than predicting none. "}, "run_times": ["r²SCAN and HSE06 on the channel's crystal (4 atoms): 11 s on 16 vCPUs (Intel Xeon).", "melt, quench and vibrations of the glass with PET-MAD, 6 runs (102 atoms): 1,969 to 2,621 s each on 4 vCPUs (AMD EPYC).", "r²SCAN relaxation of the glass in the DFT code, 6 runs (102 atoms): 174 to 953 s each on 16 vCPUs (AMD EPYC, Intel Xeon).", "levels of the glass in the DFT code, once with HSE06 and twice with dielectric-dependent PBE0, 6 runs (102 atoms): 341 to 704 s each on 16 vCPUs (AMD EPYC, Intel Xeon).", "melt and quench of the insulator on the channel with PET-MAD, 10 runs (288 atoms): 689 to 1,713 s each on 16 vCPUs (AMD EPYC, Intel Xeon).", "r²SCAN relaxation of the stack in the DFT code, 10 runs (378 atoms): 384 to 1,219 s each on 16 vCPUs (AMD EPYC, Intel Xeon)."]}